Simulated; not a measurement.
{"formula": "C32H28N2O6S2", "space_group": "P-1", "property": "Bader charges", "method": {"name": "r²SCAN+rVV10, with Bader's analysis of the density", "program": "our DFT code", "known_error": "In our tests on over 100 crystals, our DFT code's and VASP's mean charges of an element differed by 0.01 e in the median, and by about 0.3 e at most, in perchlorates, where our DFT code's match a calculation with all the electrons."}, "notes": ["Sites are numbered by element in the order of the structure's list, and are given only where an element's atoms differ by 0.05 e or more.", "A Bader charge is not an oxidation state: in a salt it's usually smaller, and in an alloy it also counts how the atoms share the space.", "Our own script averages the atoms' charges, and gives any maximum of the density on a bond between two like atoms of a non-metal or metalloid to those atoms.", "The remaining notes are on the crystal's structure and ground state.", "In a crystal of molecules, the gap in r²SCAN+rVV10 was typically 35 to 45% narrower than by G₀W₀ in our tests."], "values": {"mean_charges_e": {"C": 0.24, "H": 0.05, "O": -1.2, "N": -1.32, "S": 0.31}, "charges_of_unlike_sites_e": {"C1": 0.42, "C2": 0.05, "C3": -0.24, "C4": 1.69, "C5": 0.03, "C6": 1.57, "C7": -0.02, "C8": 0.34, "C9": -0.2, "C10": 0.41, "C11": -0.04, "C12": -0.03, "C13": 0.0, "C14": -0.03, "C15": -0.03, "C16": -0.06, "H1": 0.02, "H2": 0.07, "H3": 0.06, "H4": 0.01, "H5": 0.08, "H6": 0.07, "H7": 0.03, "H8": 0.05, "H9": 0.04, "H10": 0.08, "H11": 0.07, "H12": 0.08, "H13": 0.05, "H14": 0.03, "O1": -1.23, "O2": -1.15, "O3": -1.23}, "mean_basin_volumes_Å3": {"C": 9.4, "H": 6.7, "O": 16.0, "N": 11.1, "S": 24.3}}, "structure": {"cell": {"a": 7.994, "b": 8.868, "c": 10.65, "alpha": 109.6, "beta": 100.31, "gamma": 103.8}, "sites": [["C", "2i", 0.0284, 0.4179, 0.2454], ["C", "2i", 0.0366, 0.4926, 0.9366], ["C", "2i", 0.0938, 0.5385, 0.1968], ["C", "2i", 0.1191, 0.3501, 0.9048], ["C", "2i", 0.1255, 0.4473, 0.3797], ["C", "2i", 0.1779, 0.6637, 0.9607], ["C", "2i", 0.1861, 0.1105, 0.6482], ["C", "2i", 0.2162, 0.8608, 0.8408], ["C", "2i", 0.2668, 0.5977, 0.4352], ["C", "2i", 0.3137, 0.2381, 0.7862], ["C", "2i", 0.3207, 0.1895, 0.1806], ["C", "2i", 0.3206, 0.1085, 0.272], ["C", "2i", 0.4073, 0.67, 0.5666], ["C", "2i", 0.4083, 0.5905, 0.6605], ["C", "2i", 0.4574, 0.3393, 0.2145], ["C", "2i", 0.4547, 0.1778, 0.3966], ["H", "2i", 0.0562, 0.052, 0.6594], ["H", "2i", 0.0969, 0.3629, 0.4322], ["H", "2i", 0.1273, 0.938, 0.8481], ["H", "2i", 0.1652, 0.1699, 0.5745], ["H", "2i", 0.2146, 0.1373, 0.0841], ["H", "2i", 0.2165, -0.0101, 0.2446], ["H", "2i", 0.2428, 0.0108, 0.6041], ["H", "2i", 0.2523, 0.8368, 0.7436], ["H", "2i", 0.3025, 0.4742, 0.6363], ["H", "2i", 0.338, 0.9274, 0.9273], ["H", "2i", 0.3364, 0.1839, 0.863], ["H", "2i", 0.4431, 0.2982, 0.7763], ["H", "2i", 0.4601, 0.402, 0.1429], ["H", "2i", 0.452, 0.1128, 0.4667], ["O", "2i", 0.0664, 0.2241, 0.9265], ["O", "2i", 0.2457, 0.3776, 0.842], ["O", "2i", 0.3088, 0.7442, 0.0606], ["N", "2i", 0.1295, 0.7032, 0.8489], ["S", "2i", 0.2734, 0.6986, 0.3206]], "relaxed_in": "r²SCAN+rVV10", "starting_structure": "a measured one from the Crystallography Open Database"}, "ground_state": {"method": "r²SCAN+rVV10", "program": "our DFT code", "energy_above_hull_meV_per_atom": 206, "magnetic_order": "none"}, "notes_on_the_results": {"notes": ["The remaining notes are on the crystal's structure and ground state.", "Its volume ends 7% smaller than in the measured structure from which it began. The calculation leaves out thermal and zero-point expansion."]}, "run_times": {"this_property": ["Our DFT code, r²SCAN+rVV10 single point with Bader charges (70 atoms, 72 k-points): 67 s on 16 vCPUs (Intel Xeon)."]}}